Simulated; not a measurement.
{"property": "capture of carriers at a defect's level", "host": "α-quartz SiO₂", "formula": "SiO2", "space_group": "P3_221", "defect": "Zr on a site of Si next to an interstitial H", "symbol": "Zr_Si–H_i", "level": "(0/-1)", "method": "Every value is calculated by DFT, and not measured, in our plane-wave PAW DFT code. Each is under its method's name: the screened hybrid HSE06; DD-r²SCAN, which is r²SCAN with a share of 1/ε∞ = 0.417 of unscreened exact exchange; the middle-range hybrid HISS; or plain r²SCAN, whose gap is too narrow. The cell has 144 sites, on r²SCAN's lattice, with one mean-value k-point and smooth cutoffs centred on 510 eV (HSE06 and HISS) and 540 eV (DD-r²SCAN and r²SCAN). Each charge's start came from a search of many sites, shapes and spins in r²SCAN and HSE06, on an earlier build. HSE06 relaxed those starts. To find two states that a downhill path joins, one charge's structure is then given the other charge and relaxed. Each method relaxed both states at those spins, and followed each along the line through the minima, with closed shells kept unpolarised. Lower electronic states were searched for at both minima's structures, and not at the other points. The points take a looser SCF tolerance than the default, which moved a test's energy by under 0.2 meV. Where the carrier leaves its orbital on the defect, the difference of the two curves is extended as a straight line. Levels have Kumagai and Oba's correction (Phys. Rev. B 89, 195205), and count from that method's own band edges. The ions beyond the cell are added, as a second vibration that a point charge displaces, to the relaxation energies, Huang–Rhys factors, light, barriers and cross-sections. Cross-sections follow Alkauskas, Yan and Van de Walle (Phys. Rev. B 90, 075202), on each method's anharmonic curves. All take HSE06's electron–phonon coupling with the bands within 26 meV of the edge, uncorrected for the cell's charge, and a point charge's Sommerfeld factor at HSE06's harmonic mean mass. That analysis is by our own code. There is no spin–orbit coupling, dispersion term, vibrational entropy or narrowing of the gap by vibrations.", "lab_check": {"result": "This kind missed most of the marks that were set before it was compared with measurements. Only its levels passed. The figures are HSE06's, mostly for Si, Ge and GaN, and no gate oxide or silicon nitride was checked.", "levels": "Passed in HSE06 and DD-r²SCAN, and missed in the other two. 55 of 57 were found, and missed by 0.13 eV on average (10% of the gap), and by up to 0.67. DD-r²SCAN's missed by 0.13, HISS's by 0.18 and r²SCAN's by 0.28. Differences within a host missed by 0.14 eV, which is 90% of their mean size, though those over 0.2 eV had the right sign in 93% of pairs. The only three in oxides (Ga₂O₃ and ZnO) were all about 0.4 eV too shallow (34 to 71% of their depth). HSE06's gaps of GaN and AlN are 8% too narrow, and the other hybrids' 5 to 16% too wide. Oxides' gaps may be further off.", "relaxation_energies": "Missed. 20 were too large by 0.17 eV on average (53% of the measured mean), as an offset and not a factor, and the other hybrids' were larger still. In GaN about 0.07 eV of that comes from how the measured ones are defined. Changes within a host were good to 28%, and those over 0.1 eV had the right sign in 96% of pairs. Ten phonon energies were 37% too low, largely as they leave out the ions beyond the cell.", "light": "Missed. All 16 energies were too low, by 0.45 eV on average (17%; DD-r²SCAN's missed by 12% and HISS's by 11%) and by up to 1.3 in ZnO, though changes over 0.2 eV within a host all had the right sign. Ten widths in GaN were within 11% on average, but their order was unreliable.", "cross_sections": "Missed badly. 30 of 44 got a value. The 16 that release under three times their relaxation energy were off by a median factor of 10, and by up to 10⁵. The other 14 were off by a median factor of about 6,000, and by up to 10¹⁰ or more, nearly all too low, as were all 7 at attractive centres.", "barriers": "Missed. The cross-sections' own had a value for only 11, which missed by 0.02 eV on average, or as much as their size. Of the 16 classical barriers on the curves, 8 were under 0.1 eV, and the rest were 0.12 to 2.3 eV. So a high barrier or a small cross-section here doesn't show that the real capture is slow."}, "known_error": "A random sample, of 69 levels of 25 defects, was repeated in HSE06 in a cell about twice as large, at one k-point. In gaps over 2 eV the levels moved by 0.3% of the gap on average, the relaxation energies by 1.5% of their mean and the barriers by 5% of theirs. In narrower gaps those were 1.3%, 7% and 27%, the last mostly in a few cases. Cross-sections typically moved under twofold, but at worst by over 10⁵ (in Ge). By the later, fuller set of those repeats, about one in nine distances between the minima, and one in seven Huang–Rhys factors, moved by 10% or more. Searching 26 crossings in all coordinates changed their barriers by about 20% of their mean, and lowered 5 by over 0.1 eV. In a small cell, VASP's HSE06 repeated 172 sums of the two relaxation energies to 0.3% of their mean in the wider gaps, and to 0.5% in the narrower. In one more it ended in another electronic state, and was 55% higher. A barrier that rests on an extended curve is rough. Searching 61 defects again, with three times the random moves, found a lower state at 7 of their 183 stable charges (4%).", "definitions": "Q is the mass-weighted distance along the straight line from the higher charge's minimum (x = 0) to the lower's (x = 1). A charge's relaxation energy is its energy at the other's structure above its own minimum. Its phonon energy is from the cell's curvature along Q about that minimum, and its Huang–Rhys factor counts the phonons in its relaxation. A barrier on the curves is the least classical energy at which the two states meet, with the carrier at its band's edge. Tunnelling or a crossing off the line can make a real activation energy far lower, and a repulsive centre's field adds to it. Marcus's is (released − λ)²/4λ, for the mean relaxation energy λ, where the two are within twofold. A capture is inverted if it releases more than the final charge's relaxation energy. Light's energies are vertical ones, between the level and that band's edge. They're given where they lie in the gap and both charges keep the carrier on the defect, and don't show that it glows. A width is at half height, for a Gaussian. It takes one vibration along the line for all those in the cell, and so is narrower than they would give wherever soft and stiff ones both take part. A cross-section is for direct capture by many phonons alone, into one final structure, and is the coefficient over √(3kT/m), with the density-of-states mass. It leaves out capture through excited or hydrogen-like states, other vibrations, Auger capture and light, so a real one can be far larger. The carrier is taken to be in its band, though many oxides trap holes by themselves. A host's atom between the sites, with an empty site beside it, has sometimes just swung aside by about 1 Å, with its bonds whole. A small v is a vacancy.", "notes_with_values_in_HSE06_unless_they_name_another_method": ["Some of these results are doubtful; see the notes after them."], "band_gap_eV": {"HSE06": 7.82, "DD-r²SCAN": 10.58, "HISS": 8.97, "r²SCAN": 6.61}, "level_above_valence_band_eV": {"HSE06": 5.48, "DD-r²SCAN": 7.46, "HISS": 6.35, "r²SCAN": 4.64}, "distance_between_the_minima_u½Å": {"HSE06": 10.29, "DD-r²SCAN": 11.1, "HISS": 10.94, "r²SCAN": 9.73}, "longest_move_of_an_atom_Å": {"HSE06": 1.36, "DD-r²SCAN": 1.44, "HISS": 1.41, "r²SCAN": 1.31}, "part_of_each_relaxation_energy_from_ions_beyond_the_cell_eV": 0.33, "states": [{"charge": 0, "net_spin_μB": 1, "structure_in_HSE06": "One Zr lies 0.31 Å from a 4-fold site of Si, with 4 O at 1.94 to 2.20 Å. One H lies between the sites, with 1 O at 0.98 Å. Those two atoms are 2.86 Å apart.", "relaxation_energy_eV": {"HSE06": 3.0, "DD-r²SCAN": 3.33, "HISS": 3.25, "r²SCAN": 2.85}, "phonon_energy_meV": {"HSE06": 45, "DD-r²SCAN": 45, "HISS": 44, "r²SCAN": 46}, "Huang_Rhys_factor": {"HSE06": 62.0, "DD-r²SCAN": 70.0, "HISS": 68.0, "r²SCAN": 58.0}}, {"charge": -1, "net_spin_μB": 0, "structure_in_HSE06": "One O lies between the sites, with 1 H at 0.96 Å, 1 Si at 1.94 Å, 1 Zr at 2.15 Å and 3 O at 2.41 to 2.46 Å. One Zr lies 0.36 Å from a 4-fold site of Si, with 4 O at 1.94 to 2.15 Å. One H lies between the sites, with 1 O at 0.96 Å. A 2-fold site of O is empty, 1.66 Å from the O, 1.30 Å from the Zr and 1.68 Å from the H.", "relaxation_energy_eV": {"HSE06": 2.8, "DD-r²SCAN": 3.03, "HISS": 3.05, "r²SCAN": 2.49}, "phonon_energy_meV": {"HSE06": 42, "DD-r²SCAN": 42, "HISS": 41, "r²SCAN": 41}, "Huang_Rhys_factor": {"HSE06": 62.0, "DD-r²SCAN": 67.0, "HISS": 68.0, "r²SCAN": 56.0}}], "electron_capture": {"reaction": "Zr_Si–H_i(0) + e⁻ → Zr_Si–H_i(-1)", "centre": "neutral", "energy_released_eV": {"HSE06": 2.34, "DD-r²SCAN": 3.12, "HISS": 2.62, "r²SCAN": 1.97}, "barrier_on_the_curves_eV": {"DD-r²SCAN": 0.01}, "Marcus's_barrier_eV": {"HSE06": 0.03, "DD-r²SCAN": 0.0, "HISS": 0.02, "r²SCAN": 0.05}, "emitted_light_eV": {"DD-r²SCAN": 0.09}, "absorbed_light_that_frees_the_carrier_eV": {"HSE06": 5.34, "DD-r²SCAN": 6.45, "HISS": 5.87, "r²SCAN": 4.82}, "direct_multiphonon_cross_section_at_300_K_cm²": {"HSE06": 1.2e-15, "DD-r²SCAN": 8e-14, "HISS": 1.5e-15, "r²SCAN": 1.2e-16}, "its_range_among_the_hybrids_in_decades": 1.8, "in_HSE06": {"coupling_eV_per_u½Å": 0.026, "coupling_taken_at": "Zr_Si–H_i(-1)", "Sommerfeld_factor_at_300_K": 1.0, "coefficient_at_300_K_cm³_per_s": 2e-08, "cross_section_cm²": {"150 K": 2.2e-17, "450 K": 4.4e-15}, "its_activation_energy_near_300_K_eV": 0.1}}, "hole_capture": {"reaction": "Zr_Si–H_i(-1) + h⁺ → Zr_Si–H_i(0)", "centre": "attractive", "energy_released_eV": {"HSE06": 5.48, "DD-r²SCAN": 7.46, "HISS": 6.35, "r²SCAN": 4.64}, "barrier_on_the_curves_eV": {"HSE06": "over 2.5", "DD-r²SCAN": "over 2.5", "HISS": "over 2.5"}, "Marcus's_barrier_eV": {"HSE06": 0.57, "DD-r²SCAN": 1.44, "HISS": 0.81, "r²SCAN": 0.36}, "emitted_light_eV": {"HSE06": 2.48, "DD-r²SCAN": 4.14, "HISS": 3.1, "r²SCAN": 1.78}, "its_width_at_0_K_eV": {"HSE06": 0.53, "DD-r²SCAN": 0.54, "HISS": 0.54, "r²SCAN": 0.52}, "absorbed_light_that_frees_the_carrier_eV": {"DD-r²SCAN": 10.49}, "doubts_on_the_cross_section": "An attractive centre often captures much faster through its hydrogen-like states.", "direct_multiphonon_cross_section_at_300_K_cm²": {"HSE06": 7.2e-24, "DD-r²SCAN": "under 1e-24", "HISS": "under 1e-24", "r²SCAN": 2.6e-19}, "in_HSE06": {"coupling_eV_per_u½Å": 0.012, "coupling_taken_at": "Zr_Si–H_i(0)", "Sommerfeld_factor_at_300_K": 63.0, "coefficient_at_300_K_cm³_per_s": 4.1e-17, "cross_section_cm²": {"150 K": 8.2e-24, "450 K": 1.3e-23}, "its_activation_energy_near_300_K_eV": 0.02}}, "agreement_between_methods": {"the_level_lies": {"in the gap's upper half": "HSE06, DD-r²SCAN, HISS and r²SCAN"}, "the_lower_barrier_on_the_curves_is": {"the electron's": "HSE06, DD-r²SCAN, HISS and r²SCAN"}, "the_electron's_capture_is": {"not inverted": "HSE06, HISS and r²SCAN", "inverted": "DD-r²SCAN"}, "the_hole's_capture_is": {"inverted": "HSE06, DD-r²SCAN, HISS and r²SCAN"}, "range_of_λ_among_the_hybrids_as_percent_of_its_mean": 9}, "atoms_in_HSE06": {"orbital_that_takes_the_carrier": "By Löwdin's projections at x = 0.5 and one k-point, which can make like atoms differ, it has 34% on Si1 (mostly p), 33% on Zr1 (mostly d), 13% on O1 (mostly p) and 6% on O7 (mostly p), and 1% on the half of the atoms that is furthest from the defect.", "bonds_and_near_distances_that_change_most_Å_from_0_to_-1": ["O1–Si2 3.426 → 1.937", "O1–Si1 1.665 → 2.921", "Si2–O9 1.609 → 1.704", "Si1–O6 1.606 → 1.679", "Si1–O8 1.606 → 1.656", "O1–Zr1 2.199 → 2.151"], "columns": "atom | place at x = 0, in Å from the defect's middle | move to x = 1, in Å | moments at x = 0 and 1, in μB | Bader charges likewise", "nearest_atoms": ["Zr1 | -1.33 -0.09 -0.52 | 0.41 0.13 0.27 | 0.63 0.00 | 2.25 2.57", "H1 | 1.33 0.09 0.52 | -0.26 0.16 0.91 | 0.01 0.00 | 0.65 0.59", "O1 | 0.48 -0.36 0.71 | -0.13 1.23 0.57 | 0.05 0.00 | -1.52 -1.37", "O2 | 2.89 1.07 0.20 | 0.08 0.13 -0.06 | 0.00 0.00 | -1.67 -1.68", "O3 | -2.33 1.26 0.45 | 0.15 0.15 -0.14 | 0.01 0.00 | -1.52 -1.50", "O4 | -2.57 -1.24 -1.47 | 0.44 -0.01 0.33 | 0.01 0.00 | -1.52 -1.53", "O5 | 0.00 0.60 -1.84 | 0.04 0.03 0.00 | 0.03 0.00 | -1.53 -1.50", "Si1 | 0.53 -1.94 1.24 | -0.31 -0.11 -0.09 | 0.10 0.00 | 3.32 2.01", "O6 | 2.02 -1.98 1.84 | -0.28 0.24 -0.06 | 0.00 0.00 | -1.68 -1.69", "O7 | 0.49 -3.01 0.03 | -0.10 -0.35 0.15 | 0.03 0.00 | -1.69 -1.69", "Si2 | 0.37 2.12 3.06 | 0.02 -0.12 -0.22 | 0.00 0.00 | 3.35 3.35", "O8 | -0.54 -2.28 2.38 | -0.07 -0.31 0.08 | 0.03 0.00 | -1.70 -1.68", "O9 | 0.43 3.23 4.23 | 0.04 -0.17 -0.05 | 0.00 0.00 | -1.68 -1.66"]}, "curves_in_HSE06": {"columns": "x | Q in u½Å | the cell's energy in eV above its own minimum, of Zr_Si–H_i(0) | of Zr_Si–H_i(-1). Brackets mark a point that the curve leaves out, as one charge's electrons are changing their state there or before it, and a dash one that wasn't obtained.", "points": ["-0.28 | -2.90 | 2.613 | 5.261", "-0.21 | -2.19 | 1.416 | 4.055", "-0.14 | -1.48 | 0.618 | 3.227", "-0.08 | -0.83 | 0.182 | 2.743", "0.00 | 0.00 | 0.000 | 2.469", "0.10 | 1.03 | 0.232 | 2.524", "0.20 | 2.06 | 0.799 | 2.820", "0.30 | 3.09 | 1.475 | 3.100", "0.40 | 4.12 | 2.045 | 3.141", "0.50 | 5.15 | 2.383 | 2.840", "0.60 | 6.17 | 2.475 | 2.233", "0.70 | 7.20 | 2.406 | 1.464", "0.80 | 8.23 | 2.323 | 0.727", "0.90 | 9.26 | 2.372 | 0.197", "1.00 | 10.29 | 2.663 | 0.000", "1.09 | 11.18 | 3.174 | 0.166", "1.16 | 11.95 | 3.882 | 0.625", "1.24 | 12.71 | 4.893 | 1.438", "1.31 | 13.44 | 6.257 | 2.654"]}, "host_crystal": {"primitive_cell_Å": ["4.9192 0.0000 0.0000", "-2.4596 4.2602 0.0000", "0.0000 0.0000 5.4160"], "supercell_matrix": [[-2, 1, 0], [-2, -3, 0], [2, 1, 2]], "nearest_image_Å": 13, "means_over_directions_in_r²SCAN": {"optical_permittivity": 2.4, "static_permittivity": 4.5, "mean_longitudinal_optical_phonon_meV": 124}, "masses_of_one_band_and_valley_in_HSE06": {"electron": {"density_of_states": 0.49, "harmonic_mean": 0.49}, "hole": {"density_of_states": 4.2, "harmonic_mean": 3.0}}}, "notes_on_the_results": {"notes_with_values_in_HSE06_unless_they_name_another_method": ["Zr_Si–H_i(0) is never the lowest charge (a negative U), by at least 0.69 eV: +1 and -1 are equal at 4.92 eV from the valence band's edge.", "This Zr_Si–H_i(-1) lies 1.25 eV above the lowest that was found at that charge, and so is metastable. The level between the two charges' lowest states is at 4.23 eV from the valence band's edge.", "In HSE06 and HISS the bound on the hole's barrier holds only on this straight line. Two parabolas with the mean relaxation energy would cross at under half that height, so a bent path may be far lower.", "In HSE06, DD-r²SCAN, HISS and r²SCAN a curve has a hump between the minima, so the straight line is a poor path, and its barriers, phonon energies and cross-sections may be far off.", "A level that involves a strongly relaxed state can depend on the cell. "]}, "run_times": ["HSE06 relaxation and search for lower electronic states in our DFT code, 4 runs (145 atoms): 17 to 29 s each on one H100.", "HSE06 in our DFT code: both charges' relaxations, the points of both curves, and the searches for lower electronic states (145 atoms): 191 s on one H100.", "HSE06 relaxation of the perfect supercell, and band edges in the primitive cell, in our DFT code (144 atoms): 15 s on one H200.", "HSE06 electron–phonon couplings with the band edges in our DFT code (145 atoms): 111 s on one H100.", "DD-r²SCAN in our DFT code: both charges' relaxations, the points of both curves, and the searches for lower electronic states (145 atoms): 310 s on one H100.", "DD-r²SCAN relaxation of the perfect supercell, and band edges in the primitive cell, in our DFT code (144 atoms): 14 s on one H200.", "HISS in our DFT code: both charges' relaxations, the points of both curves, and the searches for lower electronic states (145 atoms): 279 s on one H100.", "HISS relaxation of the perfect supercell, and band edges in the primitive cell, in our DFT code (144 atoms): 24 s on one H200.", "r²SCAN in our DFT code: both charges' relaxations, the points of both curves, and the searches for lower electronic states (145 atoms): 1,462 s on 32 vCPUs (Intel Xeon).", "r²SCAN relaxation of the perfect supercell, and band edges in the primitive cell, in our DFT code (144 atoms): 10 s on 32 vCPUs (AMD EPYC)."]}